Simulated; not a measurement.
{"series": "Guests making the same hops into vacancies of amorphous Ta₄N₅, in which only the guest changes", "guest": "Li", "host": "amorphous Ta₄N₅", "what": "One Li atom on a site of Ta, hopping into a vacancy of that site's element beside it. A real glass needn't diffuse by vacancies, which can close up, above all when it's warm.", "method": "Plane-wave PAW DFT in our DFT code, in neutral cells at the host's own lattice, with a Gaussian smearing of 0.1 eV and no vibrational terms. r²SCAN relaxed the atoms to about 0.025 eV/Å, and ran climbing-image elastic bands to 0.06, at the one k-point (¼, ¼, ¼) and without the program's default test that a top has only one unstable direction. Its energies are single points with a search for lower electronic states, on a shifted 2×2×2 mesh, with a smooth cutoff centred on 510 eV, and are extrapolated to no smearing. PBEsol and RPBE have the same structures, scaled to the host's volume in that functional, with no relaxation or search of their own, so a very low barrier can come out negative. They start from r²SCAN's state, or for a foreign guest from V to Ni afresh, with a moment on it.", "search": "The learned potential PET-MAD-S 1.6 tried 24 random vacancies, each with up to three of its nearest like atoms. 24 stayed open at both ends of a hop with a barrier, and each took its easiest such hop. r²SCAN ran 12 of them for the host's own atom, and these are among those that it confirmed. So they aren't a fair sample of all its sites, and probably favour that atom over a guest. A guest starts from that atom's band. The potential also relaxed three bowed paths for it, and r²SCAN ran the lowest that went another way, if that was about as low. Other neighbours' hops, and the vacancy's way back round the guest, weren't tried.", "definitions": "The substitution energy is that of exchanging a host atom for the guest, with both elements as reservoirs. It and the binding count from any lower state to which the host relaxed once its atom was put back (host_settled_by_eV). A vacancy's formation energy is against its own element too. The binding is positive where the guest makes the vacancy cheaper to form. The barrier is the path's top over its start. The activation over the host's own atom is the guest's barrier, less that atom's on the same hop and less the binding. An element's reference is its crystal, relaxed in each functional: body-centred cubic Li; body-centred cubic Ta. A rate is (kT/h) exp(−barrier/kT), with that prefactor assumed, for a guest that is already at the start. It ignores the hop back, and so is no rate of diffusion. Neighbours lie within 0.45 Å of the sum of the two covalent radii. Charges and volumes are Bader's, and are null where the program warned of unstable basins at or beside the guest, and for Be, whose charges proved erratic. Moments are Hirshfeld's, and in a host that is otherwise no magnet a small one on the cell alone may be an artefact. atoms_near lists those within 3.6 Å of the guest, by their x, y and z from it in Å. band is at the one k-point, and gives each image's distance of the guest from its start in Å, and its energy in eV. Of the other bands, an unfinished one was usually stopped as too high, so its top is no saddle, and one to no well ends under 0.05 eV below its top. band's_warnings are the program's own codes. estimated_change_at_a_relaxed_volume_eV comes from the pressures and the bulk modulus, and isn't included in any value.", "lab_check": "This sort of host hasn't been checked. In metallic glasses, changes between guests in the main method's mean activation over the host's own atom missed those in measured activation energies of diffusion by 105% of their size.", "known_errors": "Sites differ, and one guest's barriers in one host scatter by a median 60% of their mean. A missed path leaves a barrier too high. Twice as many bowed paths from another seed moved 48 barriers by a mean of 0.000 eV (0.0% of their mean size). Going from the one k-point to the mesh moved 1309 barriers of voids and vacancies by a mean of 0.05 eV (5% of their mean size), and a 3×3×3 mesh then moved 16 voids' barriers by a mean of 0.02 eV (1% of their mean size). VASP's r²SCAN, on the same structures, differed from 23 barriers by a mean of 0.005 eV (0.5% of their mean size). The test of a top's order left 13 voids' barriers unchanged, 12 of them in metallic glasses. Three more, in trial cells of nitrides, gave no comparison, as the repeat found a lower start. No larger cell was tried.", "the_host": {"cells": "3 periodic cells with no surface, chosen from four or five for a low energy and no strong Bragg peak, though so small a cell can be partly ordered or demixed. Learned potentials quenched them from the melt (NEP89, under 1 GPa, at about 600 K/ps), with springs to keep hot anions from pairing. The learned PET-MAD-S 1.6 annealed each briefly and kept whichever of 330 or more local disturbances, swaps of unlike atoms among them, lowered it, and r²SCAN relaxed it to about zero stress. Such a glass can still settle further, and a deposited film can be more porous, less pure or crystalline.", "atoms_in_a_cell": {"N": 65, "Ta": 52}, "in_r²SCAN_without_spin": {"density_g_cm3": 12.26, "one_cell's_rough_bulk_modulus_GPa": 240, "states_at_the_Fermi_level_per_eV_and_atom": 0.22, "mean_Bader_charges_e": {"N": -1.66, "Ta": 2.08}}}, "over_the_hops": {"on_Ta_sites": {"substitution_energy_eV": {"count": 4, "mean": {"r²SCAN": -0.12, "PBEsol": 0.37, "RPBE": -0.17}, "r²SCAN's_range": [-1.2, 0.39], "r²SCAN's_standard_error": 0.37, "methods'_agreement_beyond_0.05_eV": {"on_each_member's_sign": {"agree": 4, "disagree": 0}, "on_each_pair's_order": {"agree": 6, "disagree": 0}}}, "binding_to_the_vacancy_eV": {"count": 2, "mean": {"r²SCAN": -0.6, "PBEsol": -0.6, "RPBE": -0.53}, "r²SCAN's_range": [-0.66, -0.55], "r²SCAN's_standard_error": 0.06, "methods'_agreement_beyond_0.05_eV": {"on_each_member's_sign": {"agree": 2, "disagree": 0}, "on_each_pair's_order": {"agree": 1, "disagree": 0}}}, "barrier_eV": {"count": 1, "mean": {"r²SCAN": 0.35, "PBEsol": 0.34, "RPBE": 0.28}, "methods'_agreement_beyond_0.05_eV": {"on_each_member's_sign": {"agree": 1, "disagree": 0}}}, "activation_over_the_host's_own_atom_eV": {"count": 1, "mean": {"r²SCAN": -0.37, "PBEsol": -0.3, "RPBE": -0.43}, "methods'_agreement_beyond_0.05_eV": {"on_each_member's_sign": {"agree": 1, "disagree": 0}}}}}, "hops": [{"hop": 1, "cell": 1, "between_sites_of": "Ta", "no_barrier": "From both sites the guest relaxed to within 1 Å of one place, so it makes no hop between them.", "substitution_energy_eV": {"r²SCAN": 0.39, "PBEsol": 0.96, "RPBE": 0.23}, "binding_to_the_vacancy_eV": {"r²SCAN": -0.55, "PBEsol": -0.45, "RPBE": -0.48}, "barrier_of_the_host's_own_atom_eV": {"r²SCAN": 1.34, "PBEsol": 1.49, "RPBE": 1.34}, "vacancy's_formation_energy_with_no_guest_eV": {"PBEsol": 1.95, "RPBE": 0.97}, "in_r²SCAN": {"with_no_vacancy": {"distance_from_the_site_Å": 0.3, "neighbours": {"N": {"count": 4, "shortest_Å": 2.01, "mean_Å": 2.12}, "Ta": {"count": 7, "shortest_Å": 2.88, "mean_Å": 3.07}}, "charge_e": 0.89, "volume_Å³": 3.0, "moment_μB": 0.0}, "at_the_start": {"neighbours": {"N": {"count": 3, "shortest_Å": 1.89, "mean_Å": 2.04}, "Ta": {"count": 5, "shortest_Å": 2.93, "mean_Å": 3.16}}, "charge_e": 0.9, "volume_Å³": 3.3, "moment_μB": 0.0}}}, {"hop": 2, "cell": 1, "between_sites_of": "Ta", "no_barrier": "From both sites the guest relaxed to within 1 Å of one place, so it makes no hop between them.", "no_binding": "The guest's places with and without the vacancy are 3.0 Å apart, so the difference between two sites would count as binding.", "doubts": ["At the start, the guest lies over 1 Å from its place in the hop of the host's own atom."], "substitution_energy_eV": {"r²SCAN": 0.26, "PBEsol": 0.73, "RPBE": 0.18}, "barrier_of_the_host's_own_atom_eV": {"r²SCAN": 0.24, "PBEsol": 0.23, "RPBE": 0.36}, "vacancy's_formation_energy_with_no_guest_eV": {"r²SCAN": 3.36, "PBEsol": 3.97, "RPBE": 2.84}, "host_settled_by_eV": {"r²SCAN": 0.05}, "in_r²SCAN": {"with_no_vacancy": {"distance_from_the_site_Å": 0.5, "neighbours": {"N": {"count": 3, "shortest_Å": 1.96, "mean_Å": 2.05}, "Ta": {"count": 7, "shortest_Å": 2.81, "mean_Å": 3.09}}, "charge_e": 0.88, "volume_Å³": 3.3, "moment_μB": 0.0}, "at_the_start": {"neighbours": {"N": {"count": 4, "shortest_Å": 2.03, "mean_Å": 2.06}, "Ta": {"count": 8, "shortest_Å": 3.1, "mean_Å": 3.32}}, "charge_e": 0.89, "volume_Å³": 3.1, "moment_μB": 0.0}}}, {"hop": 3, "cell": 3, "between_sites_of": "Ta", "no_barrier": "From both sites the guest relaxed to within 1 Å of one place, so it makes no hop between them.", "no_binding": "The guest's places with and without the vacancy are 2.1 Å apart, so the difference between two sites would count as binding.", "doubts": ["At the start, the guest lies over 1 Å from its place in the hop of the host's own atom."], "substitution_energy_eV": {"r²SCAN": 0.08, "PBEsol": 0.53, "RPBE": 0.05}, "barrier_of_the_host's_own_atom_eV": {"r²SCAN": 0.69, "PBEsol": 0.67, "RPBE": 0.8}, "vacancy's_formation_energy_with_no_guest_eV": {"r²SCAN": 1.88, "PBEsol": 2.37, "RPBE": 1.44}, "in_r²SCAN": {"with_no_vacancy": {"distance_from_the_site_Å": 0.1, "neighbours": {"N": {"count": 4, "shortest_Å": 1.98, "mean_Å": 2.1}, "Ta": {"count": 6, "shortest_Å": 2.76, "mean_Å": 2.96}}, "charge_e": 0.87, "volume_Å³": 2.9, "moment_μB": 0.0}, "at_the_start": {"neighbours": {"N": {"count": 4, "shortest_Å": 1.99, "mean_Å": 2.07}, "Ta": {"count": 5, "shortest_Å": 2.98, "mean_Å": 3.17}}, "charge_e": 0.89, "volume_Å³": 3.1, "moment_μB": 0.0, "atoms_near": "N 0.85 1.79 0.16; N -0.38 0.25 -1.95; N -0.50 -1.19 1.53; N 1.37 -1.55 -0.96; N -1.81 1.13 1.20; Ta 0.16 -1.45 -2.60; Ta -1.25 -0.04 2.82; N 2.79 -0.17 1.32; Ta -0.54 2.59 1.65; Ta 0.30 3.09 -1.12; Ta 3.19 -0.93 -0.51; Ta -1.52 -2.76 1.37; Ta 2.32 2.13 1.58"}}}, {"hop": 4, "cell": 3, "between_sites_of": "Ta", "barrier_eV": {"r²SCAN": 0.35, "PBEsol": 0.34, "RPBE": 0.28}, "end_over_start_eV": {"r²SCAN": -0.37, "PBEsol": -0.33, "RPBE": -0.34}, "substitution_energy_eV": {"r²SCAN": -1.2, "PBEsol": -0.76, "RPBE": -1.15}, "binding_to_the_vacancy_eV": {"r²SCAN": -0.66, "PBEsol": -0.76, "RPBE": -0.57}, "activation_over_the_host's_own_atom_eV": {"r²SCAN": -0.37, "PBEsol": -0.3, "RPBE": -0.43}, "barrier_of_the_host's_own_atom_eV": {"r²SCAN": 1.38, "PBEsol": 1.4, "RPBE": 1.28}, "vacancy's_formation_energy_with_no_guest_eV": {"r²SCAN": 1.38, "PBEsol": 1.85, "RPBE": 1.02}, "log10_of_the_hop's_rate_per_s": {"100 °C": {"r²SCAN": 8.1, "PBEsol": 8.3, "RPBE": 9.1, "spread": 1.0}, "400 °C": {"r²SCAN": 10.5, "PBEsol": 10.6, "RPBE": 11.1, "spread": 0.6}}, "in_r²SCAN": {"with_no_vacancy": {"distance_from_the_site_Å": 0.5, "neighbours": {"N": {"count": 4, "shortest_Å": 1.94, "mean_Å": 2.11}, "Ta": {"count": 7, "shortest_Å": 2.79, "mean_Å": 3.08}}, "charge_e": 0.89, "volume_Å³": 3.1, "moment_μB": 0.0}, "at_the_start": {"neighbours": {"N": {"count": 5, "shortest_Å": 2.01, "mean_Å": 2.2}, "Ta": {"count": 6, "shortest_Å": 2.73, "mean_Å": 2.98}}, "charge_e": 0.89, "volume_Å³": 3.1, "moment_μB": 0.0, "atoms_near": "N 1.75 -0.45 0.86; N 1.26 1.50 -0.72; N -1.99 -0.53 -0.43; N -0.86 0.38 2.18; N 0.54 -0.77 -2.23; N -0.40 -2.09 1.67; Ta 2.40 -0.19 -1.29; Ta -2.54 0.83 1.04; Ta 0.93 -0.44 2.78; Ta -1.61 -2.57 0.17; Ta -1.50 -0.77 -2.61; Ta 2.53 1.53 1.05; N -1.56 2.76 1.06; N -0.05 -3.25 -0.96; N 1.58 1.55 2.81"}, "at_the_top": {"neighbours": {"N": {"count": 4, "shortest_Å": 1.87, "mean_Å": 2.08}, "Ta": {"count": 5, "shortest_Å": 2.53, "mean_Å": 2.89}}, "charge_e": 0.88, "volume_Å³": 2.9, "moment_μB": 0.0}, "moving_most_across_the_top": "the guest", "at_the_end": {"neighbours": {"N": {"count": 4, "shortest_Å": 1.99, "mean_Å": 2.07}, "Ta": {"count": 6, "shortest_Å": 2.87, "mean_Å": 3.0}}, "charge_e": 0.88, "volume_Å³": 3.0, "moment_μB": 0.0}, "jump_Å": 2.86, "neighbours_left_behind": 7, "other_atoms_that_moved_over_1_Å": [], "band": [[0.0, 0.0], [0.4, 0.09], [1.0, 0.3], [1.4, 0.35], [1.7, 0.28], [2.2, 0.02], [2.5, -0.25], [2.9, -0.37]], "moved_with_spin": false, "rise_in_the_cell's_pressure_from_start_to_top_GPa": 0.44, "estimated_change_at_a_relaxed_volume_eV": {"barrier": 0.0}}}], "run_times": ["r²SCAN relaxations and elastic bands in our DFT code, for a hop into a vacancy, 4 runs (116 atoms): 47 to 61 s each on one H200.", "searches for lower electronic states, and single points in r²SCAN, PBEsol and RPBE, in our DFT code, 8 runs (116 to 117 atoms): 39 to 170 s each on one H200.", "a search for paths on the learned potential PET-MAD-S 1.6, 4 runs (116 atoms): 77 to 795 s each on 4 vCPUs (AMD EPYC).", "r²SCAN relaxations and elastic bands in our DFT code, for a hop into a vacancy, 4 runs (116 atoms): 246 to 778 s each on 16 vCPUs (AMD EPYC, Intel Xeon).", "r²SCAN relaxations in our DFT code, of a guest on the host's site, 4 runs (117 atoms): 311 to 422 s each on 8 vCPUs (AMD EPYC).", "searches for lower electronic states, and single points in r²SCAN, PBEsol and RPBE, in our DFT code, 5 runs (117 atoms): 963 to 1,738 s each on 16 vCPUs (AMD EPYC, Intel Xeon).", "searches for lower electronic states, and single points in r²SCAN, PBEsol and RPBE, in our DFT code, 3 runs (116 to 117 atoms): 46 to 126 s each on one H100.", "r²SCAN relaxation of an element's crystal in our DFT code, 2 runs (1 atoms): 8 to 11 s each on 8 vCPUs (AMD EPYC).", "PBEsol relaxation of an element's crystal in our DFT code, 2 runs (1 atoms): 7 to 8 s each on 8 vCPUs (AMD EPYC).", "RPBE relaxation of an element's crystal in our DFT code, 2 runs (1 atoms): 6 to 9 s each on 8 vCPUs (AMD EPYC)."]}